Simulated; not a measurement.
{"formula": "RbSmCdCl6", "space_group": "P-31c", "property": "refractive index and optical absorption", "method": {"name": "r²SCAN+rVV10 by independent particles, moved to HSE06's gap, without excitons, local fields, phonons or spin–orbit coupling", "program": "our DFT code", "known_error": "We have no test with 4f electrons held in the core, and in our tests on 54 other crystals with direct gaps over 1.2 eV, it missed the refractive index measured below the gap by 3% on average."}, "notes": ["The 4f electrons of Sm are held in the core, so every transition from or to them is missing, and the real crystal can absorb light below these onsets.", "The onsets rest on HSE06's gap, which is too narrow in such halides, and leave out excitons, which lower a real edge and so take back part of that error. In our tests on five, that gap lay from 1.5 eV under the measured edge of absorption to 0.3 above it.", "The remaining notes are on the crystal's structure and ground state.", "Sm is calculated as trivalent, with its 4f electrons held in the core, so their moment and levels are left out. Its PAW file is pslibrary's, regenerated with an added f projector that was set by agreement with VASP.", "Sm's empty 4f level may really lie below the conduction band, and narrow the gap.", "The gap in r²SCAN+rVV10 is usually too narrow, unless a real 4f level lies inside it."], "structure": {"cell": {"a": 6.957, "c": 13.75}, "sites": [["Rb", "2b", 0, 0, 0], ["Sm", "2c", "1/3", "2/3", 0.25], ["Cd", "2d", "2/3", "1/3", 0.25], ["Cl", "12i", 0.0075, 0.3806, 0.6382]], "relaxed_in": "r²SCAN+rVV10", "starting_structure": "a calculated one from the Alexandria database"}, "values": {"refractive_index_at_long_wavelengths": 1.68, "electronic_permittivity": 2.81, "refractive_index_at_589_nm": 1.7, "refractive_index_at_589_nm_by_polarisation": {"across c": 1.71, "along c": 1.69}, "birefringence_at_long_wavelengths": 0.016, "birefringence_at_589_nm": 0.018, "abbe_number": 39, "onset_of_direct_absorption_at_1_per_μm_eV": 5.73, "onset_above_band_gap_eV": 0.06, "onset_of_direct_absorption_at_10_per_μm_eV": 6.12, "direct_absorption_at_589_nm_per_μm": 0, "efficiency_of_an_ideal_solar_cell_0.5_μm_thick_by_direct_absorption_percent": 0.0}, "ground_state": {"method": "r²SCAN+rVV10", "program": "our DFT code", "energy_above_hull_meV_per_atom": 55, "magnetic_order_without_4f_moments": "none"}, "notes_on_the_results": {"notes": ["Every transition is moved up by 0.83 eV, which makes the least direct gap 5.68 eV, as in HSE06. That is also its band gap.", "The transition across r²SCAN+rVV10's least direct gap, at Γ, is weak: its Kane energy 2|p|²/m is 0.45 eV, as a mean over polarisations (0.67 across c and 0.00 along c). That is summed over the 2 transitions within about 0.03 eV of the lowest. The first transition at that point whose mean Kane energy is 1 eV or more lies 0.39 eV higher.", "Some polarisation reaches 1 per μm at 5.71 eV, and at 5.98 eV all of them do, a spread of 0.26 eV. By axis, it is first reached at 5.71 eV across c and 5.98 eV along c.", "Up to 13 eV, the mean ε₂, smoothed by 0.1 eV, has peaks of 2.1 at 6.5 eV, 2.9 at 7.3 eV, 2.8 at 7.9 eV and 5.3 at 9.2 eV."]}, "run_times": {"this_property": ["Our DFT code, HSE06 single point with band energies (18 atoms, 12 k-points, bands at 4 k-points): 2.3 min on 16 vCPUs (Intel Xeon).", "Our DFT code, r²SCAN+rVV10 single point with independent-particle optics (18 atoms, 32 k-points, 192 bands, k·p interpolation between the k-points): 1.9 min on 4 vCPUs (Intel Xeon).", "Our DFT code, r²SCAN+rVV10 single point with independent-particle optics (18 atoms, 32 k-points, 1 k-point for the optics, 64 empty bands): 63 s on 4 vCPUs (Intel Xeon).", "Together these used 49 vCPU-minutes."]}}